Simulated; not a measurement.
{"formula": "Ni2VSn", "space_group": "Fm-3m", "property": "relaxed structure and ground state", "method": {"name": "BEEF-vdW", "program": "VASP 6.6.1", "in_general": "The crystal is relaxed with density functional theory in VASP, a plane-wave PAW code, using BEEF-vdW, a nonlocal van der Waals functional that was trained on molecules, solids and surfaces, with spin. DFT starts from a learned potential's guess (PET-MAD or PET-OMat) where that lies near the starting structure, and from the starting structure too where the guess goes far. A few collinear magnetic orders are tried wherever a moment survives, and the relaxation keeps the starting symmetry unless such an order lowers it. All this is at 0 K, for perfectly ordered crystals, without zero-point energy, spin–orbit coupling or a Hubbard U. VASP gives the energies, forces and stresses, and our own optimiser moves the atoms and the cell, with the stress corrected for the finite cutoff."}, "structure": {"cell": {"a": 6.091}, "sites": [["Ni", "8c", 0.25, 0.25, 0.25], ["V", "4a", 0, 0, 0], ["Sn", "4b", 0.5, 0.5, 0.5]], "relaxed_in": "BEEF-vdW", "starting_structure": "a measured one from the Crystallography Open Database", "before_relaxation": {"space_group": "Fm-3m", "cell": {"a": 6.035}, "sites": [["Ni", "8c", 0.25, 0.25, 0.25], ["V", "4a", 0, 0, 0], ["Sn", "4b", 0.5, 0.5, 0.5]]}}, "values": {"volume_Å3_per_atom": 14.12, "density_g_per_cm3": 8.44, "formation_energy_eV_per_atom": -0.112, "band_gap_eV": 0.0, "magnetic_order": "antiferromagnetic", "net_spin_moment_μB_per_formula_unit": 0.0, "largest_atomic_spin_moment_μB": 1.36}, "measured": ["Measured at an unlisted temperature: a = 6.035 Å (Dopovidi Akademii Nauk Ukrains'koi RSR, page 1606, 1963; COD 1522212). The relaxed volume is 2.8% larger."], "notes_on_the_results": {"notes": ["Relaxed Ni₂VSn: space group Fm-3m, 4 atoms in the primitive cell, 14.12 Å³ per atom, 8.44 g/cm³", "Neighbours: Ni has 4 V at 2.64 Å, 4 Sn at 2.64 Å and 6 Ni at 3.05 Å. V has 8 Ni at 2.64 Å and 6 Sn at 3.05 Å. Sn has 8 Ni at 2.64 Å and 6 V at 3.05 Å.", "Formation energy: −0.112 eV per atom, from ferromagnetic fcc Ni (space group Fm-3m), bcc V (space group Im-3m) and grey Sn (space group Fd-3m).", "Magnetism: antiferromagnetic, with no net moment. Spins are opposed in half of the V–V pairs at 4.31 Å and in all at 6.09 Å. The spins form alternating (111) layers, 3.5 Å apart. The moments within atomic spheres, whose radii are about 0.4 of each atom's shortest bond and so grow with it, are Ni ±0.07, V ±1.36 μB.", "This is the lowest state found from eight collinear starts. On the structure to which parallel spins first relaxed, rougher runs with fewer k-points give the states these energies in meV per V, by the share of V–V pairs that are opposed: this order (half at 4.32 Å), −55; 2/3 at 4.32 Å, −28; parallel, −8.8; no moments, 0. With each relaxed and with the full k-points, this state lies 38 meV per V below parallel spins.", "Parallel spins gain 12.7 meV per V over the state without moments, to which they first led, when they are relaxed from the opposed order's structure and larger moments. The comparison of the orders is with that state.", "This order strains the crystal by up to 0.5% and shifts atoms by up to 0.04 Å, which is averaged out in the structure above.", "Band gap (BEEF-vdW): none, so it is a metal. The density of states at the Fermi level, averaged over about 0.1 eV, is 1.20 per eV per atom."]}, "run_times": {"this_calculation": ["VASP, BEEF-vdW single point, 11 runs: from 24 s (4 atoms, 432 k-points, light settings) to 11 min (8 atoms, 1,372 k-points, spin-polarised) on 16 vCPUs, summing to 26 min.", "The learned potential PET-OMat, finite-difference Hessian to precondition DFT's relaxation, 8 runs: from 7 s to 9 s (both of those: 4 atoms) on 4 vCPUs, summing to 64 s.", "VASP, BEEF-vdW relaxation, 7 runs: from 3.1 min (4 atoms, 2,000 k-points, 3 steps) to 18 min (8 atoms, 196 k-points, spin-polarised, 5 steps) on 16 vCPUs, summing to 52 min.", "VASP, BEEF-vdW relaxation, unconverged (4 atoms, 7×7×7 k-mesh, spin-polarised, 26 steps): 10 min on 16 vCPUs (AMD EPYC).", "VASP, BEEF-vdW single point with band energies (8 atoms, 1,372 k-points, bands at 98 k-points, spin-polarised): 10 min on 16 vCPUs (Intel Xeon).", "Together these used 26 vCPU-hours."]}}